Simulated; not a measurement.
{"property": "formation energy and charge levels of a defect in a 2D semiconductor or insulator", "host": "monolayer MoSe₂ (2H)", "formula": "MoSe2", "defect": "Rh on a site of Se", "symbol": "Rh_Se", "series": ["Atoms on a site of Se, in monolayer MoSe₂, with what is put in changing", "Monolayers with Rh on the site of an anion, with the host changing"], "method": "Plane-wave PAW DFT in our DFT code, on a free-standing monolayer that repeats only in its plane, with no symmetry and no vibrations. r²SCAN+rVV10 made 70 rough relaxations in a cell of 48 sites at one k-point, from different sites, remade bonds, random moves and net spins, and from the lowest neutral shapes among 120 relaxations in a learned potential. The search had no starts from the learned potential PET-MAD. In 3,051 other cases its starts gave a neutral form over 0.1 eV (4% of a typical gap) below the other first starts' in 1.0%, and such a form of another defect in 2.4%. That test covered only neutral states. r²SCAN+rVV10 relaxed the lowest few at each charge in the main cell of 108 sites at Γ, and HSE06, which has no dispersion here, relaxed the lowest few of those, and each charge's shape at the next. r²SCAN+rVV10 also tried HSE06's lowest. rev-vdW-DF2 relaxed only r²SCAN+rVV10's lowest, or failing that HSE06's. Each of these three functionals has its own lattice, which is held. Forces were brought under 0.025 eV/Å. The charges from −2 to +2 were tried. The screened hybrid is a single point on HSE06's structure. It is r²SCAN with a share of exact exchange that follows the sheet's calculated screening, from 6% at short range to 100% at long range. Spin–orbit coupling is only in the values that name it, which are single points with any moment along the normal. Each listed charge's lowest state in the main cell was tested by our DFT code's search for lower electronic states. A charged cell is corrected to a lone defect by our own form of the dielectric-slab correction (after Komsa and others, Phys. Rev. X 4, 031044), with r²SCAN+rVV10's static polarisabilities and the far atoms' potentials.", "lab_check_and_known_error": "This kind missed its lab check for levels, sites and ionisation energies, and passed it for the type of doping. The levels were measured by tunnelling in Mo and W dichalcogenides on substrates, while these sheets are free, and are themselves uncertain by 0.1 to 0.35 eV. With spin–orbit shifts added, HSE06's one-electron levels missed 21 measured depths by 0.30 eV on average (14% of the gap, against a mark of 10%), mostly by being shallower, and ordered 87% of clearly different pairs rightly. Its charge transition levels missed 12 by 0.29 eV (15%), the screened hybrid's by 0.27 (14%), and both ordered only 55% rightly. HSE06 had the measured type of doping in 24 of 26 cases, and the site, shape or spin in 10 of 14, some of them measured on thicker crystals, and two hosts' ionisation energies missed by 3% on average. Before doubtful measurements were set aside those were 25 of 29, 10 of 15 and, for three hosts, 6%. No formation energy was checked against a measurement. In r²SCAN+rVV10, and mostly in Mo and W dichalcogenides, a cell about twice as large moved formation energies and levels by 0.02 eV on average (under 1% of the mean energy or gap), though a shallow carrier's can move by 0.2. In that functional VASP repeated 49 formation energies to 0.02 eV on average (0.7% of their mean size), and 99 levels to under 0.01 eV (0.3% of the gap). In 59 cases from across this kind, a search with three times the starts found an HSE06 state that was over 0.1 eV lower (4% of a typical gap) at 10 of 195 charges, by up to 0.85 eV, though at none in a Mo or W dichalcogenide.", "definitions": "A defect counts as named while its guests stay near their sites and no other atom leaves its own by most of a bond. Other defects of the same atoms, such as swaps, weren't searched in full. Charge transition levels are thermodynamic, between the lowest shapes and spins found at each charge, and include the weakly screened energy of charging a sheet in vacuum. Of the band gaps, only the screened hybrid's and G₀W₀'s have that energy too, so a level just beyond another method's edge (a negative depth) can be inside a free sheet's gap. The screened hybrid's depths can be a few tenths of an eV too large, as its gap is mostly wider than G₀W₀'s and lacks spin–orbit coupling. A substrate or a dielectric would narrow the gap, and make donors and acceptors shallower. A carrier spreads over the cell if its mean weight on the outer half of the atoms is over 60% of that on all. A charge that is only such a carrier isn't counted, and a method that doesn't hold a charge has no value for its levels. A defect that is positive at mid-gap acts as a donor, and one that is negative as an acceptor, while a neutral one may still be a deep trap. There two charges are given where a level lies within 0.1 eV, and a neutral defect's spread carrier counts as given up. The screening length is 2π times the in-plane polarisability. One-electron levels are Kohn–Sham eigenvalues above that method's valence band, aligned by the far atoms with no charge correction. They're among the ten bands on either side of the last filled one, less those that spread over the cell. Without spin or spin–orbit coupling each holds two electrons. HSE06's solid reservoirs have r²SCAN+rVV10's cells, which are scaled to its own minimum unless they hold layers, chains or molecules. In a limit that is rich in one of the host's elements, the monolayer sets the other's, and no further compound is considered. A method in which the monolayer is unstable against its elements has no such limits. Heights count from the bent sheet, and nearest atoms are in Å from the defect's middle, with z along the normal. Moments are Hirshfeld's. A small v is a vacancy.", "notes": ["HSE06 suits metals poorly, so its formation energies that rest on metallic Rh are less sure, though the levels don't rest on that. In HSE06, r²SCAN+rVV10 and rev-vdW-DF2 that metal has a cohesion of about 4.4, 5.8 and 6.1 eV an atom.", "Rh_Se(+1) is counted, in r²SCAN+rVV10 and the runs that start from it, with another shape. There: One Rh lies 0.10 Å inwards from a site of Se, with 3 Mo at 2.49 and 2.53 (×2) Å.", "At the charge +2, HSE06 didn't hold a further hole at the defect.", "At the charge -2, r²SCAN+rVV10 didn't hold a further electron at the defect.", "In HSE06 the charge +1 is stable over less than 0.15 eV, which is within the method's error."], "host_values": {"lattice_constants_Å": {"HSE06": [3.281], "r²SCAN+rVV10": [3.304], "rev-vdW-DF2": [3.304]}, "bonds_in_HSE06_Å": {"Mo–Se": [2.51]}, "band_gap_eV": {"HSE06": 1.98, "screened hybrid": 2.44, "r²SCAN+rVV10": 1.57, "rev-vdW-DF2": 1.49, "r²SCAN+rVV10 with spin–orbit coupling": 1.46, "G₀W₀ from r²SCAN, on HSE06's structure": 2.18}, "valence_band_from_the_vacuum_eV": {"HSE06": -5.72, "screened hybrid": -5.99, "r²SCAN+rVV10": -5.58, "rev-vdW-DF2": -5.53, "r²SCAN+rVV10 with spin–orbit coupling": -5.48}, "static_screening_length_in_r²SCAN+rVV10_Å": 49.5, "carriers_trapped_by_the_perfect_sheet": {"about": "In the same cells and methods, the sheet with no defect was searched for a pair of holes or of electrons that traps itself, from joined atoms and broken bonds, and in HSE06 for a single carrier, from a few distortions. A positive depth means that they are lower trapped than in the band, and a negative one that the state is metastable. No barrier to trapping was calculated, and none of this was checked against a measurement.", "states": [{"carriers": "an electron", "structure_in_HSE06": "No bond is made or broken. The largest moment is 0.53 μB, on Mo.", "transition": "(0/-1)", "below_the_conduction_band_eV": {"HSE06": -0.29, "screened hybrid": -0.07}}]}, "formation_energy_eV_per_formula_unit": {"HSE06": -2.31, "r²SCAN+rVV10": -2.05, "rev-vdW-DF2": -1.85}}, "formation_energy_when_neutral_eV": {"from fcc Rh and solid Se (P3_121)": {"HSE06": 3.3, "r²SCAN+rVV10": 3.84, "rev-vdW-DF2": 3.71}, "on the two limits": "They are lower bounds, since a guest's own compounds with the host's elements may form first, which can raise them by several eV.", "Mo-rich, with Rh from fcc Rh": {"HSE06": 2.14, "r²SCAN+rVV10": 2.81, "rev-vdW-DF2": 2.79}, "Se-rich, with Rh from fcc Rh": {"HSE06": 3.3, "r²SCAN+rVV10": 3.84, "rev-vdW-DF2": 3.71}}, "charge_with_the_Fermi_level_at_mid_gap": {"HSE06": "0", "screened hybrid": "0", "r²SCAN+rVV10": "0", "rev-vdW-DF2": "0 or -1"}, "charges_stable_within_the_gap": {"HSE06": [1, 0, -1], "screened hybrid": [1, 0, -1]}, "charge_transition_levels": [{"transition": "(+1/0)", "caution": "Some of these results are doubtful; see the notes after them.", "from_the_vacuum_eV": {"HSE06": -5.72, "screened hybrid": -5.69, "r²SCAN+rVV10": -5.69, "rev-vdW-DF2": -5.67, "r²SCAN+rVV10 with spin–orbit coupling": -5.67}, "above_the_valence_band_eV": {"HSE06": 0.01, "screened hybrid": 0.29, "r²SCAN+rVV10": -0.11, "rev-vdW-DF2": -0.13, "r²SCAN+rVV10 with spin–orbit coupling": -0.19}, "below_the_conduction_band_eV": {"HSE06": 1.97, "screened hybrid": 2.14, "r²SCAN+rVV10": 1.68, "rev-vdW-DF2": 1.63, "r²SCAN+rVV10 with spin–orbit coupling": 1.65}, "notes_on_the_results": {"caution": ["At the charge +1, r²SCAN+rVV10 has another shape or spin than HSE06, and rev-vdW-DF2 starts from that."]}}, {"transition": "(0/-1)", "from_the_vacuum_eV": {"HSE06": -4.42, "screened hybrid": -4.51, "r²SCAN+rVV10": -4.61, "rev-vdW-DF2": -4.73, "r²SCAN+rVV10 with spin–orbit coupling": -4.6}, "above_the_valence_band_eV": {"HSE06": 1.31, "screened hybrid": 1.48, "r²SCAN+rVV10": 0.97, "rev-vdW-DF2": 0.81, "r²SCAN+rVV10 with spin–orbit coupling": 0.88}, "below_the_conduction_band_eV": {"HSE06": 0.67, "screened hybrid": 0.96, "r²SCAN+rVV10": 0.6, "rev-vdW-DF2": 0.69, "r²SCAN+rVV10 with spin–orbit coupling": 0.58}}], "agreement_of_the_methods": "HSE06, r²SCAN+rVV10 and rev-vdW-DF2 agree on the sign of the formation energy from the elements, and span 0.54 eV, or 14% of the largest. HSE06, screened hybrid, r²SCAN+rVV10 and rev-vdW-DF2 agree on its charge at mid-gap, though a level lies close to there. From the vacuum, the 4 functionals' (+1/0) levels span 0.05 eV, or 3% of HSE06's gap. From the vacuum, the 4 functionals' (0/-1) levels span 0.31 eV, or 16% of HSE06's gap.", "states": [{"charge": 1, "method": "HSE06", "net_spin_μB": 2, "structure": "One Rh lies 0.27 Å outwards and 0.17 Å sideways from a site of Se, with 3 Mo at 2.66 (×2) and 2.77 Å and 2 Se at 3.03 and 3.05 Å.", "largest_moments_μB": ["Rh 1.57", "Mo 0.12", "Mo 0.12", "Mo 0.07"], "Bader_charges_e": ["Rh +0.04"], "one_electron_levels_in_the_gap_eV": {"HSE06": ["1.47 (×2): up, empty, 64% on Mo, 25% on Se, 12% on Rh", "0.89: down, empty, 63% on Rh, 24% on Mo, 12% on Se", "0.96: down, empty, 68% on Rh, 18% on Mo, 14% on Se", "1.57 (×2): down, empty, 62% on Mo, 24% on Se, 14% on Rh"], "r²SCAN+rVV10 with spin–orbit coupling": ["0.20: empty", "0.24: empty", "1.01: empty", "1.04: empty", "1.20 (×2): empty"]}, "charge_correction_eV": 0.76, "nearest_atoms": ["Rh 0.00 0.00 1.84", "Mo -1.72 0.98 -0.10", "Mo -0.15 -1.76 -0.14", "Mo 1.44 1.00 -0.15", "Se 3.02 0.06 1.59", "Se 1.45 -2.67 1.59", "Se -3.33 0.06 1.60", "Se -1.73 2.84 1.60", "Se 1.44 2.85 1.57", "Se -1.76 -2.70 1.57", "Se -0.15 0.07 -1.82"], "next_states_found": [{"higher_by_eV": {"HSE06": 0.33}, "net_spin_μB": 0, "structure": "One Rh lies 0.24 Å inwards and 0.70 Å sideways from a site of Se, with 4 Mo at 2.37 (×2), 2.87 and 3.31 Å and 2 Se at 2.69 Å."}]}, {"charge": 0, "method": "HSE06", "net_spin_μB": 1, "structure": "One Rh lies 0.17 Å outwards and 0.06 Å sideways from a site of Se, with 3 Mo at 2.58 and 2.67 (×2) Å and 2 Se at 3.13 Å.", "largest_moments_μB": ["Rh 0.96", "Mo 0.06", "Mo -0.06", "Mo -0.06"], "Bader_charges_e": ["Rh -0.16"], "one_electron_levels_in_the_gap_eV": {"HSE06": ["1.82 (×2): up, empty, 64% on Mo, 22% on Se, 12% on Rh", "1.68: down, empty, 60% on Rh, 24% on Mo, 16% on Se", "1.87 (×2): down, empty, 68% on Mo, 20% on Se, 12% on Rh"], "r²SCAN+rVV10 with spin–orbit coupling": ["0.05: filled", "0.10: filled", "0.64: empty", "1.33 (×2): empty", "1.38 (×2): empty"]}, "nearest_atoms": ["Rh 0.00 0.00 1.75", "Mo 0.00 -1.78 -0.12", "Mo 1.63 0.98 -0.11", "Mo -1.64 0.98 -0.11", "Se -1.61 -2.68 1.59", "Se 1.61 -2.69 1.58", "Se 1.60 2.82 1.60", "Se -1.61 2.82 1.60", "Se 3.21 0.06 1.59", "Se -3.22 0.06 1.59", "Se 0.00 0.08 -1.77"]}, {"charge": -1, "method": "HSE06", "net_spin_μB": 0, "structure": "One Rh lies on a site of Se, with 3 Mo at 2.57 Å.", "Bader_charges_e": ["Rh -0.34"], "one_electron_levels_in_the_gap_eV": {"HSE06": ["0.28: filled, 48% on Rh, 33% on Mo, 19% on Se", "0.38 (×2): filled, 47% on Rh, 37% on Mo, 16% on Se"], "r²SCAN+rVV10 with spin–orbit coupling": ["0.40 (×2): filled", "0.44 (×2): filled", "0.58 (×2): filled"]}, "charge_correction_eV": 0.71, "nearest_atoms": ["Rh 0.00 0.00 1.63", "Mo 0.00 -1.89 -0.10", "Mo 1.64 0.95 -0.10", "Mo -1.64 0.95 -0.10", "Se 1.60 -2.77 1.59", "Se 3.20 0.00 1.60", "Se -1.60 -2.77 1.59", "Se -1.60 2.78 1.59", "Se 1.60 2.78 1.60", "Se -3.21 0.00 1.59", "Se 0.00 0.00 -1.73"]}], "run_times": ["r²SCAN+rVV10 single point in our DFT code (48 atoms): 16 s on 4 vCPUs (AMD EPYC).", "r²SCAN+rVV10 rough relaxations of the search, up to eight in turn, in our DFT code, 18 runs (48 atoms): 50 to 2,136 s each on 4 vCPUs (AMD EPYC 9755).", "relaxations with a learned potential, and not DFT (48 atoms): 4 s on one shared H100.", "r²SCAN+rVV10 single point in our DFT code, 5 runs (108 atoms): 37 to 244 s each on 16 vCPUs (AMD EPYC, AMD EPYC 9755).", "r²SCAN+rVV10 relaxation in our DFT code, 10 runs (108 atoms): 100 to 636 s each on 16 vCPUs (AMD EPYC 9755, Intel Xeon 6975P-C).", "HSE06 single point in our DFT code (108 atoms): 18 s on one H200.", "HSE06 relaxation in our DFT code, 8 runs (108 atoms): 14 to 45 s each on one H100.", "HSE06 search for a lower electronic state in our DFT code, 3 runs (108 atoms): 69 to 110 s each on one H100.", "r²SCAN+rVV10 search for a lower electronic state in our DFT code, 4 runs (108 atoms): 508 to 924 s each on 16 vCPUs (AMD EPYC 9755).", "screened hybrid single point in our DFT code (108 atoms): 23 s on one H200.", "screened hybrid single point with a search for a lower electronic state in our DFT code, 3 runs (108 atoms): 48 to 142 s each on one H100.", "rev-vdW-DF2 single point in our DFT code (108 atoms): 30 s on 16 vCPUs (AMD EPYC).", "rev-vdW-DF2 relaxation with a search for a lower electronic state in our DFT code, 3 runs (108 atoms): 115 to 425 s each on 16 vCPUs (AMD EPYC 9755).", "r²SCAN+rVV10 spin–orbit single point in our DFT code (108 atoms): 14 s on one H200.", "r²SCAN+rVV10 spin–orbit single point with a search for a lower electronic state in our DFT code, 3 runs (108 atoms): 22 to 49 s each on one H100."]}